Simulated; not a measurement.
{"material": "amorphous Sb₄₄As₁₆Te₄₀", "family": "infrared chalcogenide glasses", "design": {"base": "Sb", "second": "As", "second_percent": 16, "third": "Te", "third_percent": 40, "fourth": null, "fourth_percent": 0}, "nominal_atomic_percent": {"As": 16.0, "Sb": 44.0, "Te": 40.0}, "method": "One cell of this glass, which learned potentials quenched from the melt and DFT then relaxed. One cell's values scatter about the glass's. The melts were cooled under a load, which was chosen to bring six trial glasses near their measured densities. So fast a quench leaves more disorder than a real glass has, and the composition may really crystallise or unmix. VASP then calculated the cells in r²SCAN+rVV10 at one k-point, without spin. A cell counts as relaxed if no force is over 0.15 eV/Å. A learned potential proposes how the ions follow a strain or a field, and directions in which it slides are pinned. That can leave one cell's modulus a fifth too high. The moduli are Voigt's averages, an upper bound. Neighbours are counted within 0.4 Å of the sum of their covalent radii but not across four-membered rings, and their means are over the atoms. The mean bond length averages each kind of bond's median. The formation energy is from the elements' crystals and molecules, whose runs had their own cutoff and k-meshes, with no correction. The electrons' responses are plain r²SCAN's. The spectrum is of independent electrons on a finer mesh, with the empty bands raised by HSE06's shift. Tauc's line is fitted where α is 100,000 to 400,000 per cm. The index is at 1550 nm, from that spectrum alone. The index leaves out the defects' absorption, below the Tauc gap or under 0.25 eV in r²SCAN. A nearly gapless cell's index can be a fifth from the others'.", "check_against_measurements": {"summary": "Against measurements on chalcogenide films and glasses, this method's mean error, and its root-mean-square error in a change, were: density 3% low and 4% (32 cases, and 1 with no value); Young's modulus 14% low and 20% (32 cases); index 7% high and 11% (18 cases); dielectric constant κ 4% high and 24% (8 cases, and 2 with no value); Tauc gap 22% low and 29% (27 cases). Over amorphous materials of all sorts, they were 1% high and 2% for 50 bond lengths, and 1% high and 13% for 53 coordination numbers. Between like materials the Tauc gap did no better than predicting no change. There were too few cases to judge dielectric constant κ. No formation energy or thermal conductivity was compared.", "properties": {"density": {"bar": "met", "least_change_taken_as_resolved": "10%"}, "Young's modulus": {"bar": "missed, with an error in a change of 20%, against a bar of 13% and 44% for predicting no change", "least_change_taken_as_resolved": "22%"}, "refractive index": {"bar": "missed, with an error in a change of 11%, against a bar of 3.5% and 22% for predicting no change", "least_change_taken_as_resolved": "13%"}, "mean bond length": {"bar": "missed, with an error in a change of 2.7% among films, against a bar of 2% and 22% for predicting no change", "least_change_taken_as_resolved": "4%"}, "mean coordination number": {"bar": "missed, with an error in a change of 13% (15% among films), against a bar of 10% and 69% for predicting no change", "least_change_taken_as_resolved": "17%"}}, "failed": {"Tauc gap, between like materials": "an error in a change of 29%, against a bar of 9% and 24% for predicting no change"}}, "atoms_in_the_cell": {"As": 16, "Sb": 44, "Te": 40}, "density_g_per_cm3": 5.883, "youngs_modulus_gpa": 19.652, "mean_coordination": 2.76, "mean_bond_length_angstrom": 2.836, "formation_energy_ev_per_atom": 0.05, "bulk_modulus_gpa": 18.907, "shear_modulus_gpa": 7.406, "failures": [], "structure_from_the_learned_potential": {"cubic_cell_side_angstrom": 14.738, "positions_angstrom": {"As": [[0.838, 7.891, 2.972], [0.312, 13.759, 7.543], [4.829, 10.433, 7.862], [11.18, 11.196, 10.556], [14.445, 13.375, 0.848], [2.145, 13.37, 1.091], [13.967, 13.3, 3.297], [14.223, 1.56, 1.384], [7.461, 6.175, 4.1], [8.3, 9.049, 8.85], [5.31, 9.539, 10.071], [0.783, 10.355, 3.158], [0.195, 10.297, 9.787], [8.82, 11.358, 8.146], [1.547, 1.121, 6.818], [9.193, 0.748, 7.676]], "Sb": [[11.164, 11.105, 0.754], [3.077, 2.477, 14.45], [6.517, 12.406, 7.21], [12.606, 10.586, 8.337], [3.101, 10.543, 11.257], [13.944, 10.597, 5.303], [11.42, 13.379, 13.632], [11.716, 1.506, 7.367], [9.312, 14.028, 9.926], [5.06, 0.514, 13.872], [8.534, 2.925, 9.115], [5.005, 6.192, 2.919], [4.738, 10.26, 2.943], [2.038, 1.505, 9.5], [6.239, 4.478, 6.534], [0.052, 7.689, 10.373], [8.49, 8.107, 2.447], [8.502, 4.156, 2.608], [9.607, 7.896, 6.752], [7.242, 4.122, 13.501], [7.917, 13.474, 3.053], [13.987, 1.195, 4.024], [2.74, 13.661, 13.176], [14.099, 7.677, 5.789], [2.081, 1.168, 2.065], [1.687, 4.657, 7.334], [5.759, 2.32, 11.691], [13.49, 11.007, 11.971], [0.318, 14.04, 10.237], [11.142, 1.506, 4.392], [11.331, 0.646, 1.1], [1.523, 11.403, 6.881], [12.958, 2.912, 11.977], [12.305, 4.411, 8.264], [5.661, 6.252, 12.359], [13.586, 4.199, 1.309], [2.56, 5.557, 0.148], [5.099, 6.387, 8.427], [7.026, 11.101, 11.523], [8.496, 13.588, 13.561], [3.985, 0.004, 6.384], [10.393, 8.628, 10.909], [6.26, 8.478, 6.736], [4.825, 1.466, 3.897]], "Te": [[8.174, 11.492, 0.987], [2.906, 12.648, 4.758], [7.352, 5.995, 10.095], [0.197, 3.915, 9.732], [11.22, 3.104, 14.321], [12.817, 8.38, 12.73], [11.217, 4.226, 3.801], [3.838, 8.257, 4.761], [7.08, 10.73, 4.451], [4.916, 11.141, 13.441], [1.664, 7.53, 7.751], [10.184, 10.703, 6.014], [5.711, 3.737, 1.11], [8.49, 8.926, 12.956], [7.539, 1.861, 4.615], [3.168, 13.341, 9.502], [13.201, 7.49, 1.734], [0.054, 5.167, 13.621], [5.982, 8.351, 1.077], [8.433, 0.796, 0.97], [1.541, 4.652, 2.627], [5.784, 2.328, 8.309], [11.633, 8.085, 3.916], [12.521, 13.502, 6.8], [2.206, 8.343, 0.779], [9.446, 6.199, 0.607], [12.32, 0.578, 10.42], [2.41, 7.804, 11.924], [14.229, 4.421, 5.603], [6.43, 13.736, 9.822], [14.224, 10.717, 0.837], [8.871, 1.321, 11.894], [9.503, 4.639, 7.02], [3.708, 4.381, 11.498], [5.24, 13.736, 2.291], [3.877, 4.265, 5.03], [1.035, 1.229, 12.861], [11.397, 12.734, 3.09], [11.091, 4.738, 10.881], [12.256, 7.605, 8.083]]}}, "structure_relaxed_by_dft": {"cubic_cell_side_angstrom": 14.875, "positions_angstrom": {"As": [[0.828, 7.876, 2.995], [0.415, 14.046, 7.307], [4.893, 10.326, 8.066], [11.298, 11.403, 10.565], [14.677, 13.501, 0.723], [2.212, 13.617, 0.963], [14.245, 13.401, 3.179], [14.434, 1.622, 1.215], [7.399, 6.039, 4.354], [8.366, 8.923, 8.799], [5.609, 9.502, 10.278], [0.946, 10.382, 3.112], [0.149, 10.855, 9.798], [8.832, 11.3, 8.214], [1.776, 1.131, 6.45], [9.119, 0.44, 7.699]], "Sb": [[11.408, 11.125, 0.586], [2.96, 2.485, 14.219], [6.505, 12.33, 7.324], [12.76, 10.804, 8.362], [3.412, 10.606, 11.347], [14.134, 10.609, 5.213], [11.156, 13.317, 13.517], [11.565, 1.233, 6.918], [9.212, 13.932, 10.034], [5.004, 0.581, 13.5], [9.001, 2.641, 9.257], [4.932, 6.036, 3.21], [4.632, 10.251, 2.988], [2.344, 1.665, 9.048], [6.357, 4.409, 6.808], [0.117, 8.145, 10.336], [8.334, 8.085, 2.647], [8.406, 3.955, 2.877], [9.872, 8.068, 6.711], [7.538, 4.609, 13.969], [8.063, 13.183, 3.188], [14.065, 1.16, 3.811], [2.615, 13.783, 13.173], [14.114, 7.702, 5.821], [2.142, 1.321, 1.856], [1.566, 4.885, 7.832], [5.945, 2.707, 11.648], [13.548, 11.42, 12.024], [0.221, 14.734, 9.945], [11.157, 1.248, 3.933], [11.51, 0.427, 0.866], [1.543, 11.606, 6.78], [13.019, 3.395, 12.466], [12.533, 4.598, 8.924], [6.03, 6.674, 12.544], [13.661, 4.249, 1.55], [2.526, 5.405, 0.288], [5.221, 6.37, 8.702], [7.182, 11.184, 11.807], [8.294, 13.659, 13.839], [4.153, 14.768, 6.158], [10.626, 8.733, 11.067], [6.315, 8.392, 6.889], [4.963, 1.413, 3.774]], "Te": [[8.491, 11.284, 1.088], [2.982, 12.718, 4.56], [7.543, 5.905, 10.276], [0.288, 4.841, 10.374], [11.163, 3.021, 14.566], [12.919, 8.78, 12.854], [11.11, 4.076, 3.914], [3.728, 8.268, 4.865], [7.004, 10.613, 4.478], [4.982, 11.281, 13.617], [1.662, 7.819, 7.798], [10.169, 10.82, 5.992], [5.627, 3.775, 1.021], [8.614, 8.911, 13.062], [7.562, 1.846, 4.821], [2.981, 13.846, 9.673], [13.312, 7.494, 1.777], [14.698, 5.525, 14.032], [5.908, 8.209, 1.24], [8.667, 0.607, 1.209], [1.43, 4.656, 2.785], [6.016, 2.201, 8.775], [11.665, 7.652, 4.072], [12.779, 13.592, 6.492], [2.189, 8.234, 0.819], [9.372, 6.162, 0.705], [12.262, 1.824, 9.879], [2.378, 8.113, 12.074], [14.189, 4.276, 6.303], [6.303, 13.667, 9.909], [14.734, 10.827, 0.734], [8.838, 1.083, 12.063], [9.751, 4.528, 7.28], [3.93, 4.767, 11.834], [5.526, 13.729, 2.173], [3.936, 4.037, 5.37], [0.805, 1.113, 12.791], [11.706, 12.644, 3.004], [11.179, 5.347, 11.524], [12.405, 7.811, 8.165]]}}, "run_times": ["melt and quench on a learned NEP in LAMMPS, and an anneal on PET-MAD-S 1.6, 6 runs (100 atoms): 1,176 to 1,473 s each on 4 vCPUs (AMD EPYC).", "r²SCAN+rVV10 relaxation in VASP, 6 runs (100 atoms): 639 to 1,209 s each on 16 vCPUs (AMD EPYC, Intel Xeon).", "r²SCAN response to a field in VASP, with no result, 3 runs: 116 to 26,235 s each on 16 vCPUs (AMD EPYC).", "r²SCAN+rVV10 elastic constants in VASP, 6 runs (100 atoms): 1,083 to 1,861 s each on 16 vCPUs (AMD EPYC).", "HSE06 levels in VASP, 4 runs (100 atoms): 154 to 302 s each on 16 vCPUs (AMD EPYC, Intel Xeon).", "r²SCAN optical spectrum in VASP, 4 runs (100 atoms): 600 to 1,117 s each on 16 vCPUs (AMD EPYC).", "r²SCAN response to a field in VASP (100 atoms): 9,497 s on 16 vCPUs (AMD EPYC).", "r²SCAN+rVV10 force constants in VASP (100 atoms): 1,255 s on 16 vCPUs (AMD EPYC)."]}